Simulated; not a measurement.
{"formula": "CuP4S3Br", "space_group": "P-1", "property": "orbital make-up of the electronic states", "method": {"name": "r²SCAN+rVV10, with Löwdin's projections of the states", "program": "our DFT code", "known_error": "In our tests on 61 crystals, our DFT code and VASP agreed within 0.05 eV on a centre and 1 point on a share nine times in ten, but another choice of orbitals often changes a share by 10 to 60% of itself, and typically moves a centre by 0.1 eV, or by 0.3 for an early metal's d and 0.7 for a metal's p."}, "notes": ["Our DFT code projects the states on free atoms' orbitals, made orthogonal by Löwdin's method, and our own script averages over energy, so counts and shares are approximate.", "A shell's centre is the mean energy of the middle 80% of its filled states, over all its element's atoms, and its marks are the means around their 10% and 90% points. Its count includes its share of the bonds, so a formally empty shell has one too.", "Energies are from the valence-band top, and states are counted down to −12 eV, or −17 for P 3p, S 3p and Br 4p. A shell may have gaps between its marks, so its centre is a mean and needn't be a level. Weight in a distant band can pull a mark far out, and the centre too.", "The shares of the highest filled and the lowest empty state are means over any states that are degenerate with them. Those within 0.3 eV can differ, since a flatter band nearby can outweigh that state.", "The rest of the states lies in shells that aren't named, such as most elements' outer s, or in no orbital, as between the atoms. Most metals' empty p shells aren't projected on, so their neighbours' counts and shares take in part of that weight.", "These states are calculated without spin–orbit coupling, which would split Br 4p.", "The remaining notes are on the crystal's structure and ground state.", "r²SCAN+rVV10 puts Cu's and Ag's filled d levels too high, so such a compound's gap is typically 0.6 to 1.1 eV too narrow, and can close."], "values": {"filled_shells": {"Cu 3d": {"electrons_per_atom": 9.7, "centre_eV": -1.82, "lower_mark_eV": -3.5, "upper_mark_eV": -0.6}, "P 3p": {"electrons_per_atom": 3.2, "centre_eV": null, "lower_mark_eV": null, "upper_mark_eV": -1.0}, "S 3p": {"electrons_per_atom": 4.3, "centre_eV": null, "lower_mark_eV": null, "upper_mark_eV": -1.4}, "Br 4p": {"electrons_per_atom": 5.6, "centre_eV": -2.47, "lower_mark_eV": -4.1, "upper_mark_eV": -0.5}}, "shares_within_0.3_eV_of_the_valence_band_top_percent": {"Cu 3d": 40, "Br 4p": 25, "P 3p": 22, "S 3p": 6, "the rest": 7}, "shares_within_0.3_eV_of_the_conduction_band_bottom_percent": {"S 3p": 41, "P 3p": 28, "Br 4p": 2, "Cu 3d": 1, "the rest": 29}, "shares_of_the_highest_filled_state_percent": {"Cu 3d": 39, "Br 4p": 33, "P 3p": 19, "S 3p": 4, "the rest": 6}, "shares_of_the_lowest_empty_state_percent": {"S 3p": 42, "P 3p": 29, "Cu 3d": 1, "Br 4p": 1, "the rest": 28}}, "structure": {"cell": {"a": 6.328, "b": 9.208, "c": 15.535, "alpha": 98.8, "beta": 97.76, "gamma": 106.6}, "sites": [["Cu", "2i", -0.004, 0.1087, 0.292], ["Cu", "2i", 0.3546, 0.6582, 0.582], ["P", "2i", 0.0127, 0.8862, 0.3234], ["P", "2i", 0.1174, 0.1859, 0.1744], ["P", "2i", 0.1386, 0.3598, 0.0057], ["P", "2i", 0.1351, 0.5621, 0.3062], ["P", "2i", 0.154, 0.4468, 0.6215], ["P", "2i", 0.1931, 0.6851, 0.4503], ["P", "2i", 0.3476, 0.1114, 0.0925], ["P", "2i", 0.4661, 0.3443, 0.1865], ["S", "2i", 0.0834, 0.7305, 0.9113], ["S", "2i", 0.1344, 0.7419, 0.2381], ["S", "2i", 0.2219, 0.915, 0.4463], ["S", "2i", 0.2508, 0.1666, 0.9702], ["S", "2i", 0.2845, 0.2759, 0.6596], ["S", "2i", 0.4149, 0.4986, 0.1059], ["Br", "2i", 0.249, 0.3042, 0.4186], ["Br", "2i", 0.3772, 0.8882, 0.6917]], "relaxed_in": "r²SCAN+rVV10", "starting_structure": "a calculated one from the Materials Project"}, "ground_state": {"method": "r²SCAN+rVV10", "program": "our DFT code", "energy_above_hull_meV_per_atom": 0, "magnetic_order": "none"}, "notes_on_the_results": {"notes": ["Part of P 3p lies far down, among the s bands, which pull its lower mark down to −11.8 eV, and can pull its centre too, which comes out at −4.43 eV, so neither is given as a value.", "Part of S 3p lies far down, among the s bands, which pull its lower mark down to −8.5 eV, and can pull its centre too, which comes out at −3.71 eV, so neither is given as a value."]}, "run_times": {"this_property": ["Our DFT code, r²SCAN+rVV10 single point with density of states (36 atoms, 45 k-points, 280-point k-mesh for the density of states): 3.7 min on 16 vCPUs (AMD EPYC)."]}}